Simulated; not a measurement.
{"formula": "Na4CeIn3S8", "space_group": "R-3m", "property": "Bader charges", "method": {"name": "r²SCAN, with Bader's analysis of the density", "program": "our DFT code", "known_error": "In our tests on over 100 crystals, our DFT code's and VASP's mean charges of an element differed by 0.01 e in the median, and by about 0.3 e at most, in perchlorates, where our DFT code's match a calculation with all the electrons."}, "notes": ["Sites are numbered by element in the order of the structure's list, and are given only where an element's atoms differ by 0.05 e or more.", "A Bader charge is not an oxidation state: in a salt it's usually smaller, and in an alloy it also counts how the atoms share the space.", "Our own script averages the atoms' charges, and gives any maximum of the density on a bond between two like atoms of a non-metal or metalloid to those atoms.", "Electrons between the atoms, as in an electride, count as an atom's unless the density has a maximum there.", "The remaining notes are on the crystal's structure and ground state.", "r²SCAN leaves the 4f electron of trivalent Ce at the Fermi level, which can make an insulator a metal. A partly filled 4f shell has several states in r²SCAN, and a calculation can end in one that is up to 0.1 eV per atom above the lowest.", "r²SCAN can give a metal moments that are too large, or that the real one lacks, and can choose the wrong order."], "caution": "The crystal's structure or ground state is in some doubt; see the notes after the results.", "values": {"mean_charges_e": {"Na": 0.86, "Ce": 1.89, "In": 1.44, "S": -1.21}, "charges_of_unlike_sites_e": {"S1": -1.15, "S2": -1.23}, "mean_basin_volumes_Å3": {"Na": 9.4, "Ce": 19.3, "In": 15.5, "S": 31.0}}, "structure": {"cell": {"a": 7.793, "c": 20.055}, "sites": [["Na", "3a", 0, 0, 0], ["Na", "9e", 0.5, 0, 0], ["Ce", "3b", 0, 0, 0.5], ["In", "9d", 0.5, 0, 0.5], ["S", "6c", 0, 0, 0.2382], ["S", "18h", 0.1588, 0.8412, 0.0902]], "relaxed_in": "r²SCAN", "starting_structure": "a calculated one from the Alexandria database"}, "ground_state": {"method": "r²SCAN", "program": "our DFT code", "energy_above_hull_meV_per_atom": 34, "magnetic_order": "ferromagnetic", "kind_of_order_is_decided_in_this_method": false}, "notes_on_the_results": {"notes": ["The remaining notes are on the crystal's structure and ground state.", "The magnetic order is undecided, since the lowest states are too close to rank with confidence. The spins lie 7.8 Å or more apart and hardly couple, so they would be paramagnetic at all but the lowest temperatures.", "The ground state's Fermi level lies about 0.1 eV above a gap of about 2.0 eV, with 1 electron between them for every 16 atoms."]}, "run_times": {"this_property": ["Our DFT code, r²SCAN single point with Bader charges (16 atoms, 700 k-points, spin-polarised): 84 s on 16 vCPUs (Intel Xeon)."]}}